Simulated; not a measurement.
{"formula": "Hf3TiFe4", "space_group": "P4/mmm", "property": "Bader charges", "method": {"name": "r²SCAN, with Bader's analysis of the density", "program": "our DFT code", "known_error": "In our tests on over 100 crystals, our DFT code's and VASP's mean charges of an element differed by 0.01 e in the median, and by about 0.3 e at most, in perchlorates, where our DFT code's match a calculation with all the electrons."}, "notes": ["Sites are numbered by element in the order of the structure's list, and are given only where an element's atoms differ by 0.05 e or more.", "A Bader charge is not an oxidation state: in a salt it's usually smaller, and in an alloy it also counts how the atoms share the space.", "Our own script averages the atoms' charges, and gives any maximum of the density on a bond between two like atoms of a non-metal or metalloid to those atoms.", "Electrons between the atoms, as in an electride, count as an atom's unless the density has a maximum there.", "The values leave out spin–orbit coupling.", "The remaining notes are on the crystal's structure and ground state.", "r²SCAN puts the magnetic metals Cr, Fe and Co too low in energy beside many of their compounds, so one that has been made can seem unstable, most of all where that element is among its competing phases.", "r²SCAN can give a metal moments that are too large, or that the real one lacks, and can choose the wrong order."], "values": {"mean_charges_e": {"Hf": 1.3, "Ti": 1.28, "Fe": -1.29}, "charges_of_unlike_sites_e": {"Fe1": -1.33, "Fe2": -1.26}, "mean_basin_volumes_Å3": {"Hf": 13.5, "Ti": 10.2, "Fe": 16.8}}, "structure": {"cell": {"a": 3.095, "c": 12.302}, "sites": [["Hf", "1a", 0, 0, 0], ["Hf", "2g", 0, 0, 0.2557], ["Ti", "1b", 0, 0, 0.5], ["Fe", "2h", 0.5, 0.5, 0.127], ["Fe", "2h", 0.5, 0.5, 0.3831]], "relaxed_in": "r²SCAN", "starting_structure": "a calculated one from the Alexandria database"}, "ground_state": {"method": "r²SCAN", "program": "our DFT code", "energy_above_hull_meV_per_atom": 72, "magnetic_order": "antiferromagnetic"}, "run_times": {"this_property": ["Our DFT code, r²SCAN single point with Bader charges (8 atoms, 768 k-points, spin-polarised): 5.5 min on 4 vCPUs (AMD EPYC)."]}}